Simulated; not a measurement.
{"formula": "C6H9ClN4O5", "space_group": "P-1", "property": "Bader charges", "method": {"name": "r²SCAN+rVV10, with Bader's analysis of the density", "program": "our DFT code", "known_error": "In our tests on over 100 crystals, our DFT code's and VASP's mean charges of an element differed by 0.01 e in the median, and by about 0.3 e at most, in perchlorates, where our DFT code's match a calculation with all the electrons."}, "notes": ["Sites are numbered by element in the order of the structure's list, and are given only where an element's atoms differ by 0.05 e or more.", "A Bader charge is not an oxidation state: in a salt it's usually smaller, and in an alloy it also counts how the atoms share the space.", "Our own script averages the atoms' charges, and gives any maximum of the density on a bond between two like atoms of a non-metal or metalloid to those atoms.", "The remaining notes are on the crystal's structure and ground state.", "In a crystal of molecules, the gap in r²SCAN+rVV10 was typically 35 to 45% narrower than by G₀W₀ in our tests."], "caution": "The crystal's structure or ground state is in some doubt; see the notes after the results.", "values": {"mean_charges_e": {"C": 0.33, "H": 0.39, "O": -1.09, "N": -0.84, "Cl": 3.32}, "charges_of_unlike_sites_e": {"C1": 0.03, "C2": 0.45, "C3": 0.51, "C4": 0.05, "C5": 0.47, "C6": 0.46, "H1": 0.14, "H2": 0.11, "H3": 0.63, "H4": 0.17, "H5": 0.16, "H6": 0.62, "H7": 0.52, "H8": 0.59, "H9": 0.57, "O1": -1.05, "O2": -1.06, "O3": -1.23, "O4": -1.05, "O5": -1.07, "N1": -0.87, "N2": -0.77, "N3": -0.86, "N4": -0.86}, "mean_basin_volumes_Å3": {"C": 9.8, "H": 3.6, "O": 17.1, "N": 12.9, "Cl": 5.4}}, "structure": {"cell": {"a": 7.946, "b": 7.418, "c": 9.053, "alpha": 76.61, "beta": 73.7, "gamma": 67.2}, "sites": [["C", "2i", -0.0232, 0.2517, 0.0207], ["C", "2i", 0.0774, 0.2492, 0.868], ["C", "2i", 0.0946, 0.0941, 0.106], ["C", "2i", 0.2066, 0.6099, 0.9247], ["C", "2i", 0.3001, 0.4339, 0.0098], ["C", "2i", 0.3267, 0.616, 0.7792], ["H", "2i", 0.044, 0.3416, 0.7617], ["H", "2i", 0.0702, 0.041, 0.2288], ["H", "2i", 0.1174, 0.6815, 0.4727], ["H", "2i", 0.2591, 0.3679, 0.1268], ["H", "2i", 0.316, 0.7251, 0.6772], ["H", "2i", 0.2099, 0.8393, 0.4506], ["H", "2i", 0.3465, 0.056, 0.7774], ["H", "2i", 0.4028, 0.5999, 0.3075], ["H", "2i", 0.4296, 0.7931, 0.0544], ["O", "2i", 0.1065, 0.3449, 0.3896], ["O", "2i", 0.2125, 0.0347, 0.5431], ["O", "2i", 0.2122, 0.7322, 0.4044], ["O", "2i", 0.3539, 0.2715, 0.5163], ["O", "2i", 0.401, 0.1126, 0.3009], ["N", "2i", 0.2403, 0.1, 0.8693], ["N", "2i", 0.2548, 1.0033, 1.0132], ["N", "2i", 0.4627, 0.3433, 0.9198], ["N", "2i", 0.479, 0.4535, 0.7802], ["Cl", "2i", 0.2703, 0.1911, 0.4377]], "relaxed_in": "r²SCAN+rVV10", "starting_structure": "a measured one from the Crystallography Open Database"}, "ground_state": {"method": "r²SCAN+rVV10", "program": "our DFT code", "energy_above_hull_meV_per_atom": 537, "magnetic_order": "none"}, "notes_on_the_results": {"notes": ["The remaining notes are on the crystal's structure and ground state.", "The crystal's relaxation moved far from the starting structure.", "Its volume ends 7% smaller and its cell's c ends 8% shorter than in the measured structure from which it began. The calculation leaves out thermal and zero-point expansion."]}, "run_times": {"this_property": ["Our DFT code, r²SCAN+rVV10 single point with Bader charges (50 atoms, 100 k-points): 32 s on 16 vCPUs (AMD EPYC)."]}}